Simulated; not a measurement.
{"formula": "Ca2Ni3Cu", "space_group": "R-3m", "property": "electric field gradients and quadrupole couplings", "method": {"name": "r²SCAN", "program": "our DFT code", "known_error": "In our tests on 74 crystals, 83 quadrupole couplings of various elements lay typically 10% from the measured ones, and within 25% four times in five, though small ones can be far off."}, "notes": ["The gradients are for atoms at rest. Vzz is the tensor's principal value of largest size. A coupling is the size of eQVzz/h, for the isotope's tabulated quadrupole moment Q (Stone, IAEA, INDC(NDS)-0833, 2021).", "The gradient at Ni is less sure than the known error says. In our repeats of gradients over 0.3 × 10²¹ V/m² that passed our other checks, our DFT code's and VASP's sizes differed by over a quarter at 17 of 48 sites of Ni and 12 of 44 of Ir, against 4% of all others."], "caution": "Some of these results are doubtful; see the notes after them.", "values": {"sites": {"Ca": {"Vzz_1e21_V_per_m2": -0.14, "asymmetry": 0.0, "isotope": "43Ca", "quadrupole_coupling_size_MHz": 0.137, "highest_NQR_line_MHz": 0.029}, "Ni": {"Vzz_1e21_V_per_m2": -2.67, "asymmetry": 0.19, "isotope": "61Ni", "quadrupole_coupling_size_MHz": 10.5, "highest_NQR_line_MHz": 5.27}, "Cu": {"Vzz_1e21_V_per_m2": -5.62, "asymmetry": 0.0, "Vzz_axis": "along c", "isotope": "63Cu", "quadrupole_coupling_size_MHz": 29.9, "highest_NQR_line_MHz": 14.9}}}, "structure": {"cell": {"a": 5.086, "c": 12.388}, "sites": [["Ca", "6c", 0, 0, 0.376], ["Ni", "9d", 0.5, 0, 0.5], ["Cu", "3a", 0, 0, 0]], "relaxed_in": "r²SCAN", "starting_structure": "a calculated one from the Alexandria database"}, "ground_state": {"method": "r²SCAN", "program": "our DFT code", "energy_above_hull_meV_per_atom": 5, "magnetic_order": "none"}, "notes_on_the_results": {"notes": ["By Löwdin's projections, Cu's d orbitals hold 9.73 electrons, and dxy + dx²−y² − (dxz + dyz)/2 − dz² is +0.03, with z along the axis of Vzz. These counts move charge from anions to cations, so they compare only between sites with like neighbours, and to about 0.03 electron. A positive imbalance makes Vzz more positive, but uneven p orbitals, which aren't counted, often outweigh it.", "At Ca and Ni, a coarser mesh of k-points may change the gradient by up to a quarter, or by 0.04 × 10²¹ V/m² where it is small."]}, "run_times": {"this_property": ["Our DFT code, r²SCAN single point with electric field gradients (6 atoms, 16×16×16 k-mesh): 13 s on 16 vCPUs (AMD EPYC).", "Our DFT code, r²SCAN single point with electric field gradients (6 atoms, 13×13×13 k-mesh): 27 s on 4 vCPUs (AMD EPYC).", "Our DFT code, r²SCAN single point (6 atoms, 1,024 k-points): 20 s on 4 vCPUs (AMD EPYC).", "Together these used 6.6 vCPU-minutes."]}}